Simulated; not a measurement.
{"formula": "GeSi", "space_group": "F-43m", "property": "point defect", "of": {"defect": "interstitial C"}, "method": {"name": "r²SCAN supercell at one k-point, searched from several starting structures in PBEsol, corrected for its size, and set against HSE06's band edges", "program": "VASP 6.6.1, with our DFT code for the band edges and the permittivity, and pydefect 0.10.1 for the correction", "known_error": "This sort of defect wasn't checked systematically, but donors' levels deeper than 0.1 eV were 0.4 eV from measured ones on average, and anion vacancies' 0.6 eV; formation energies were 0.5 eV off for Schottky and Frenkel pairs, nearly all in halides, and a like calculation of neutral oxygen vacancies was 0.8 eV off."}, "notes": ["Each charge's spin was chosen at a k-point that splits degenerate levels, and in PBEsol unless another came close there, so a higher one may be the true one. Only its likeliest places were calculated, so a lower one may have been missed. Only the nearest neighbours are listed, so longer bonds may be left out."], "caution": "Some of these results are doubtful; see the notes after them.", "structure": {"cell": {"a": 5.545}, "sites": [["Ge", "4a", 0, 0, 0], ["Si", "4c", 0.25, 0.25, 0.25]], "relaxed_in": "r²SCAN", "starting_structure": "a calculated one from the Materials Project"}, "values": {"stable_charges": null, "transition_levels": null, "formation_energy_with_fermi_level_at_valence_band_top_eV": null, "formation_energy_with_fermi_level_in_mid_gap_eV": null}, "ground_state": {"method": "r²SCAN", "program": "our DFT code", "energy_above_hull_meV_per_atom": 13, "magnetic_order": "none"}, "notes_on_the_results": {"notes": ["Charges from +4 to −2 were calculated, in a supercell of 54 atoms whose images lie 11.8 Å apart. There, at one mean-value k-point, away from Γ, VASP relaxed 33 defect structures with PBEsol, and then, with r²SCAN, the best at each charge that the defect held. A relaxation stops, often at its first step in the second functional, once it is predicted to gain under 4 meV more in the first or 8 meV in the second, and that gain is counted. One that runs out of steps may have up to 50 meV left. The size correction (after Kumagai and Oba) uses a static permittivity of 13.0.", "The band edges are HSE06's, by our DFT code, 1.1 eV apart. Aligned by the mean electrostatic potential, HSE06's valence-band top lies 0.20 eV below r²SCAN's, and its conduction-band bottom 0.13 eV above r²SCAN's, whose gap is 0.78 eV with the supercell's settings. Unless it is said below, a deep level stays put while those edges move, so its depth changes by that edge's shift.", "The defect's levels aren't settled, since at a charge of +4 the whole cell rearranged. Started from the same rearrangement, the perfect supercell gains nothing that matters in PBEsol, so the rearrangement is the defect's own, and reaches too far for this cell.", "The study goes on without counting those runs of the defect, so none of the numbers below is settled. As the Fermi level rises through the gap, the defect's charge goes from +1 to 0, then −1. (+1/0) lies 0.33 eV above the valence-band top and 0.77 eV below the conduction-band bottom. (0/−1) lies 0.96 eV above the valence-band top and 0.13 eV below the conduction-band bottom.", "At a charge of +1, with one unpaired electron and 59% of the atoms' spin on one C, it has 2 Si at 1.82 Å and 1 Ge at 1.90 Å, and one Ge atom has moved 0.8 Å away from it. At a charge of 0, it has 2 Si at 1.77 Å and 1 Ge at 1.87 Å. At a charge of −1, with one unpaired electron and 40% of the atoms' spin on one Ge, it has 2 Si at 1.77 Å and 1 Ge at 1.91 Å, and one Ge atom has moved 0.9 Å away from it.", "Formation energy, not settled: 4.42 eV with the Fermi level in mid-gap (4.09 eV at the valence-band top and 4.28 eV at the conduction-band bottom), under the conditions of growth that favour the defect most, with a chemical potential, counted from the element at 0 K, of −0.60 eV for C, in equilibrium with elemental Si and solid SiC from the Materials Project. These energies put the crystal 13 meV per atom above its competing phases of other formulas, which is within the functional's error, so it is taken as level with them, which narrows the chemical potentials' range or fixes them.", "At a charge of +1 the defect can capture an electron from the conduction-band bottom, which frees 0.77 eV. Its luminescence isn't settled, since its levels aren't, so these numbers are only for information. The atoms then move, by 1.4 amu^½ Å in mass-weighted distance, and give 0.13 eV to phonons, so the emission peaks at 0.63 eV. By the forces that set off that motion, the phonons' mean energy is 47 meV, and so the Huang–Rhys factor is 2.8. That makes the band 0.18 eV wide at half its height in the cold, and 0.22 eV at 300 K. The two states' parabolas cross 0.77 eV up, which is the classical barrier to capture without light. Any error in HSE06's gap passes into these energies.", "At a charge of +4 at least one starting structure didn't settle, or rearranged the whole cell, and is left out.", "Another form of this crystal is 5 meV per atom lower, so this one may be unstable to a distortion that this supercell can't hold.", "No functional gave this defect settled charges or levels, so there are none to compare.", "Across a series of dopants between the atoms in this crystal, r²SCAN and HSE06 agree on the trend of the levels that both give as values. Among 7 dopants, 25 pairs of those levels have the same charges and lie at least 5% of the gap apart in some functional, and both put 25 of these pairs in the same order. That leaves out any level that one of them doesn't settle, on which they may agree less. On whether a dopant can turn positive, negative, both or neither anywhere in the gap, they agree for 14 of the 14 whose stable charges both give. DD-RSH-CAM has too few of those levels to be compared.", "The remaining notes are on the crystal's structure and ground state.", "At its size, the gap in r²SCAN is typically 20 to 40% too narrow, by our tests, and can be under half the real one."]}, "run_times": {"this_property": ["Our DFT code, r²SCAN single point (2 atoms, 6×6×6 k-mesh): 2 s on 4 vCPUs (AMD EPYC 9R05).", "Our DFT code, HSE06 single point with band energies (2 atoms, 7×7×7 k-mesh, bands at 3 k-points): 6 s on 16 vCPUs (AMD EPYC).", "Our DFT code, r²SCAN single point with band energies (2 atoms, 432 k-points, bands at 4 k-points): 3 s on 4 vCPUs (Intel Xeon 6975P-C).", "Our DFT code, r²SCAN DFPT Γ-point phonons, permittivity and Born charges with their ground state (2 atoms, 7×7×7 k-mesh, 10×10×10 k-mesh for the density and further k-points of its own for the field's response): 12 s on 4 vCPUs (Intel Xeon 6975P-C).", "pydefect, finite-size charge corrections, 32 runs: 1 to 2 s each on 4 vCPUs (AMD EPYC), summing to 62 s.", "Its runs, timed or not, include those on the perfect crystal, and any on an element, but not those behind its hull of competing phases."]}}